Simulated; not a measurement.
{"formula": "Ni3S4", "space_group": "Fd-3m", "property": "formation and cohesive energy", "units": {"formation energy": "eV per atom", "cohesive energy": "eV per atom"}, "notes": ["The measured volume is a single paper's, mostly at room temperature, and other papers' can differ from it by 1 or 2%.", "These energies are for 0 K, without zero-point motion, and without spin–orbit coupling unless their method names it.", "The starting structure is a measured one from the Crystallography Open Database, with 14 atoms in the primitive cell.", "Each ground state has the lowest of a few collinear magnetic orders, which needn't be the real crystal's.", "A method without structure_from relaxed the crystal itself. Its time sums all of its runs on this crystal, with any search of magnetic orders. A method with structure_from starts from that ground state, whose runs its time leaves out, and so does one with relaxed_again_from, which then relaxes the crystal by its own method. Runs on elements and free atoms, which many crystals share, are mostly left out too. Machines differ, so like runs' times can differ severalfold. K-points are counted before symmetry."], "notes_on_several_methods": [{"methods": ["MACE-MPA-0 (a learned potential that was trained on PBE), at its own relaxed structure and not DFT's", "PET-OMat (a learned potential that was trained on PBE), at its own relaxed structure and not DFT's", "PET-OMATPES (a learned potential that was trained on r²SCAN), at its own relaxed structure and not DFT's", "BEEF-vdW, with its ensemble's spread", "LAK", "MS2", "r²SCAN", "r²SCAN+D3", "r²SCAN+D4", "r²SCAN+rVV10", "RPA"], "note": "The ground state's runs didn't search the filling of the open d or f shell, so a state of lower energy, perhaps with a gap, may have been missed."}, {"methods": ["B3LYP", "HSE06", "HSE06+D3", "HSEsol", "PBE0", "r²SCAN0", "r²SCANh"], "note": "Elemental Ni's magnetic order and energy are in doubt, since its d orbitals have several states. In our tests in HSE06, a ferromagnet of lower symmetry lay 0.05 eV per atom below the cubic one that was compared."}], "caution": "Some of these results are doubtful; see the notes after them.", "calculated": {"learned potentials": [{"method": "MACE-MPA-0 (a learned potential that was trained on PBE), at its own relaxed structure and not DFT's", "program": "UPET 0.3.1; MACE 0.3.16; ASE 3.30", "values": {"formation energy": -0.373}, "vCPU_hours": 0.37, "longest_run": "The learned potentials MACE-MPA-0, PET-MAD, PET-OMat and PET-OMATPES, relaxation in each (32 atoms): 1.9 min on 4 vCPUs (AMD EPYC)", "time_is_shared_with": ["PET-OMATPES", "PET-OMat"]}, {"method": "PET-OMat (a learned potential that was trained on PBE), at its own relaxed structure and not DFT's", "program": "UPET 0.3.1; MACE 0.3.16; ASE 3.30", "values": {"formation energy": -0.375}, "vCPU_hours": 0.37, "longest_run": "The learned potentials MACE-MPA-0, PET-MAD, PET-OMat and PET-OMATPES, relaxation in each (32 atoms): 1.9 min on 4 vCPUs (AMD EPYC)", "time_is_shared_with": ["PET-OMATPES", "MACE-MPA-0"]}, {"method": "PET-OMATPES (a learned potential that was trained on r²SCAN), at its own relaxed structure and not DFT's", "program": "UPET 0.3.1; MACE 0.3.16; ASE 3.30", "values": {"formation energy": -0.474}, "vCPU_hours": 0.37, "longest_run": "The learned potentials MACE-MPA-0, PET-MAD, PET-OMat and PET-OMATPES, relaxation in each (32 atoms): 1.9 min on 4 vCPUs (AMD EPYC)", "time_is_shared_with": ["PET-OMat", "MACE-MPA-0"]}], "the local density approximation": [{"method": "LDA", "program": "our DFT code", "notes": ["Its PAW files were made for PBE, and in tests two programs' LDA formation energies typically differed by 0.01 eV per atom, and by 0.02 in oxides."], "values": {"formation energy": -0.536}, "volume_above_measured_percent": -7.3, "magnetic_order": "none", "vCPU_hours": 0.33, "longest_run": "Our DFT code, LDA single point (28 atoms, 108 k-points, spin-polarised, light settings): 46 s on 4 vCPUs (AMD EPYC)"}], "GGAs": [{"method": "BLYP", "program": "our DFT code", "values": {"formation energy": -0.349}, "volume_above_measured_percent": 7.0, "magnetic_order": "none", "vCPU_hours": 0.39, "longest_run": "Our DFT code, BLYP single point (28 atoms, 108 k-points, spin-polarised, light settings): 26 s on 16 vCPUs (Intel Xeon)"}, {"method": "PBE", "program": "VASP 6.6.1", "values": {"formation energy": -0.378}, "volume_above_measured_percent": 0.2, "magnetic_order": "none"}, {"method": "PBE", "program": "our DFT code", "values": {"formation energy": -0.386}, "volume_above_measured_percent": 0.0, "magnetic_order": "none", "vCPU_hours": 0.48, "longest_run": "Our DFT code, PBE single point (28 atoms, 108 k-points, spin-polarised, light settings): 40 s on 16 vCPUs (Intel Xeon)"}, {"method": "PBEsol", "program": "our DFT code", "values": {"formation energy": -0.479}, "volume_above_measured_percent": -4.7, "magnetic_order": "none", "vCPU_hours": 0.5, "longest_run": "Our DFT code, PBEsol single point (28 atoms, 108 k-points, spin-polarised, light settings): 33 s on 16 vCPUs (AMD EPYC)"}, {"method": "PBEsol", "program": "VASP 6.6.1", "values": {"formation energy": -0.471}, "volume_above_measured_percent": -4.5, "magnetic_order": "none"}, {"method": "revPBE", "program": "our DFT code", "values": {"formation energy": -0.296}, "volume_above_measured_percent": 2.2, "magnetic_order": "none", "vCPU_hours": 0.42, "longest_run": "Our DFT code, revPBE single point (28 atoms, 108 k-points, spin-polarised, light settings): 27 s on 16 vCPUs (AMD EPYC)"}, {"method": "RPBE", "program": "our DFT code", "values": {"formation energy": -0.278}, "volume_above_measured_percent": 3.1, "magnetic_order": "none", "vCPU_hours": 0.41, "longest_run": "Our DFT code, RPBE single point (14 atoms, 6×6×6 k-mesh, spin-polarised, light settings): 22 s on 4 vCPUs (AMD EPYC)"}], "GGAs with dispersion forces": [{"method": "BEEF-vdW", "program": "VASP 6.6.1", "values": {"formation energy": -0.334}, "volume_above_measured_percent": 2.3, "magnetic_order": "none"}, {"method": "optB86b-vdW", "program": "VASP 6.6.1", "values": {"formation energy": -0.457}, "volume_above_measured_percent": -1.7, "magnetic_order": "none"}, {"method": "optB88-vdW", "program": "VASP 6.6.1", "values": {"formation energy": -0.463}, "volume_above_measured_percent": 0.5, "magnetic_order": "none"}, {"method": "PBE+D3", "program": "our DFT code", "caution": "Some of these results are doubtful; see the notes after them.", "values": {"formation energy": -0.465}, "volume_above_measured_percent": -2.7, "magnetic_order": "none", "vCPU_hours": 0.43, "longest_run": "Our DFT code, PBE+D3 single point (28 atoms, 108 k-points, spin-polarised, light settings): 28 s on 16 vCPUs (Intel Xeon)"}, {"method": "rev-vdW-DF2", "program": "VASP 6.6.1", "values": {"formation energy": -0.464}, "volume_above_measured_percent": -1.5, "magnetic_order": "none"}, {"method": "revPBE+D3", "program": "our DFT code", "caution": "Some of these results are doubtful; see the notes after them.", "values": {"formation energy": -0.488}, "volume_above_measured_percent": -4.0, "magnetic_order": "none", "vCPU_hours": 0.36, "longest_run": "Our DFT code, revPBE+D3 single point (28 atoms, 108 k-points, spin-polarised, light settings): 21 s on 16 vCPUs (AMD EPYC)"}, {"method": "rVV10", "program": "VASP 6.6.1", "values": {"formation energy": -0.417}, "volume_above_measured_percent": 2.9, "magnetic_order": "none"}, {"method": "vdW-DF-cx", "program": "VASP 6.6.1", "values": {"formation energy": -0.468}, "volume_above_measured_percent": -3.3, "magnetic_order": "none"}, {"method": "vdW-DF2", "program": "VASP 6.6.1", "values": {"formation energy": -0.414}, "volume_above_measured_percent": 10.8, "magnetic_order": "none"}, {"method": "vdW-DF3-opt2", "program": "VASP 6.6.1", "values": {"formation energy": -0.476}, "volume_above_measured_percent": -1.8, "magnetic_order": "none"}, {"method": "BEEF-vdW, with its ensemble's spread", "program": "VASP 6.6.1", "relaxed_again_from": "r²SCAN", "uncertainty_of_the_calculation": {"formation energy": 0.11}, "values": {"formation energy": -0.334}}], "meta-GGAs": [{"method": "LAK", "program": "VASP 6.6.1", "values": {"formation energy": -0.488}, "volume_above_measured_percent": 8.8, "magnetic_order": "ferrimagnetic"}, {"method": "MS2", "program": "VASP 6.6.1", "notes": ["In our tests on magnetic metals, MS2's runs in VASP on one structure settled in states up to 0.17 eV per atom apart."], "values": {"formation energy": -0.409}, "volume_above_measured_percent": 1.0, "magnetic_order": "ferrimagnetic"}, {"method": "OFR2", "program": "VASP 6.6.1", "notes": ["In our tests this functional took one or more elements, which it isn't run on, to energies that seem too low by over 0.1 eV per atom. A compound could do the same."], "values": {"formation energy": -0.474}, "volume_above_measured_percent": -2.9, "magnetic_order": "none"}, {"method": "revTPSS", "program": "VASP 6.6.1", "notes": ["In our tests this functional took one or more elements, which it isn't run on, to energies that seem too low by over 0.1 eV per atom. A compound could do the same."], "values": {"formation energy": -0.314}, "volume_above_measured_percent": -2.7, "magnetic_order": "none"}, {"method": "r²SCAN", "program": "our DFT code", "values": {"formation energy": -0.484, "cohesive energy": 4.17}, "volume_above_measured_percent": -1.2, "magnetic_order": "ferrimagnetic", "vCPU_hours": 1.3, "H100_GPU_hours": 0.0012, "longest_run": "Our DFT code, r²SCAN single point (14 atoms, 6×6×6 k-mesh, spin-polarised, light settings): 6.9 min on 4 vCPUs (AMD EPYC 9R45)"}, {"method": "r²SCAN", "program": "VASP 6.6.1", "values": {"formation energy": -0.487, "cohesive energy": 4.15}, "volume_above_measured_percent": -1.1, "magnetic_order": "ferrimagnetic"}, {"method": "r²SCAN+D3", "program": "our DFT code", "caution": "Some of these results are doubtful; see the notes after them.", "values": {"formation energy": -0.51}, "volume_above_measured_percent": -2.7, "magnetic_order": "ferrimagnetic", "vCPU_hours": 1.2, "longest_run": "Our DFT code, r²SCAN+D3 single point (14 atoms, 6×6×6 k-mesh, spin-polarised, light settings): 3.4 min on 4 vCPUs (AMD EPYC)"}, {"method": "r²SCAN+D4", "program": "our DFT code", "values": {"formation energy": -0.516}, "volume_above_measured_percent": -2.6, "magnetic_order": "ferrimagnetic", "vCPU_hours": 1.1, "longest_run": "Our DFT code, r²SCAN+D4 single point (14 atoms, 6×6×6 k-mesh, spin-polarised, light settings): 3.2 min on 4 vCPUs (AMD EPYC)"}, {"method": "r²SCAN+rVV10", "program": "our DFT code", "values": {"formation energy": -0.506, "cohesive energy": 4.37}, "volume_above_measured_percent": -2.4, "magnetic_order": "ferrimagnetic", "vCPU_hours": 1.4, "longest_run": "Our DFT code, r²SCAN+rVV10 single point (14 atoms, 6×6×6 k-mesh, spin-polarised, light settings): 95 s on 16 vCPUs (AMD EPYC)"}, {"method": "r²SCAN-L", "program": "VASP 6.6.1", "notes": ["In our tests this functional took one or more elements, which it isn't run on, to energies that seem too low by over 0.1 eV per atom. A compound could do the same."], "values": {"formation energy": -0.467}, "volume_above_measured_percent": -0.2, "magnetic_order": "none"}], "hybrid functionals": [{"method": "B3LYP", "program": "our DFT code", "values": {"formation energy": -0.443}, "volume_above_measured_percent": 9.9, "magnetic_order": "ferrimagnetic", "vCPU_hours": 11, "H100_GPU_hours": 0.038, "longest_run": "Our DFT code, r²SCAN+U single point, with its SCF unconverged (28 atoms, 108 k-points, spin-polarised, light settings): 39 min on 4 vCPUs (Intel Xeon 6975P-C)"}, {"method": "HSE06", "program": "our DFT code", "values": {"formation energy": -0.491}, "volume_above_measured_percent": 5.1, "magnetic_order": "ferrimagnetic", "vCPU_hours": 15, "H100_GPU_hours": 0.038, "longest_run": "Our DFT code, r²SCAN+U single point, with its SCF unconverged (28 atoms, 108 k-points, spin-polarised, light settings): 39 min on 4 vCPUs (Intel Xeon 6975P-C)", "notes_on_the_results": {"notes": ["Its formation energy is from fcc Ni (space group Fm-3m, antiferromagnetic in the lowest state that our search found in HSE06, unlike the real metal) and orthorhombic S₈ (space group Fddd)."]}}, {"method": "HSE06+D3", "program": "our DFT code", "caution": "Some of these results are doubtful; see the notes after them.", "values": {"formation energy": -0.544}, "volume_above_measured_percent": 2.4, "magnetic_order": "ferrimagnetic", "vCPU_hours": 10, "longest_run": "Our DFT code, HSE06+D3 relaxation (14 atoms, 4×4×4 k-mesh, spin-polarised, 6 steps): 8.0 min on 16 vCPUs (AMD EPYC)"}, {"method": "HSEsol", "program": "our DFT code", "values": {"formation energy": -0.526}, "volume_above_measured_percent": 0.0, "magnetic_order": "ferrimagnetic", "vCPU_hours": 13, "H100_GPU_hours": 0.038, "longest_run": "Our DFT code, r²SCAN+U single point, with its SCF unconverged (28 atoms, 108 k-points, spin-polarised, light settings): 39 min on 4 vCPUs (Intel Xeon 6975P-C)"}, {"method": "PBE0", "program": "our DFT code", "values": {"formation energy": -0.483}, "volume_above_measured_percent": 5.1, "magnetic_order": "ferrimagnetic", "vCPU_hours": 20, "H100_GPU_hours": 0.038, "longest_run": "Our DFT code, r²SCAN+U single point, with its SCF unconverged (28 atoms, 108 k-points, spin-polarised, light settings): 39 min on 4 vCPUs (Intel Xeon 6975P-C)", "notes_on_the_results": {"notes": ["Its formation energy is from fcc Ni (space group Fm-3m, antiferromagnetic in the lowest state that our search found in PBE0, unlike the real metal) and orthorhombic S₈ (space group Fddd)."]}}, {"method": "r²SCAN0", "program": "our DFT code", "values": {"formation energy": -0.611}, "volume_above_measured_percent": 7.5, "magnetic_order": "ferrimagnetic", "vCPU_hours": 11, "H100_GPU_hours": 0.038, "longest_run": "Our DFT code, r²SCAN+U single point, with its SCF unconverged (28 atoms, 108 k-points, spin-polarised, light settings): 39 min on 4 vCPUs (Intel Xeon 6975P-C)", "notes_on_the_results": {"notes": ["Its formation energy is from fcc Ni (space group Fm-3m, antiferromagnetic in the lowest state that our search found in r²SCAN0, unlike the real metal) and orthorhombic S₈ (space group Fddd)."]}}, {"method": "r²SCANh", "program": "our DFT code", "values": {"formation energy": -0.517}, "volume_above_measured_percent": 3.0, "magnetic_order": "ferrimagnetic", "vCPU_hours": 11, "H100_GPU_hours": 0.038, "longest_run": "Our DFT code, r²SCAN+U single point, with its SCF unconverged (28 atoms, 108 k-points, spin-polarised, light settings): 39 min on 4 vCPUs (Intel Xeon 6975P-C)"}], "the RPA": [{"method": "RPA", "program": "VASP 6.6.1", "structure_from": "r²SCAN", "magnetic_order_of_its_ground_state": "ferrimagnetic", "uncertainty_of_the_calculation": {"formation energy": 0.04, "cohesive energy": 0.27}, "notes": ["In our two tests on magnetic alloys the RPA was no surer than r²SCAN.", "The RPA's orbitals, r²SCAN's and not PBEsol's, were chosen here partly because they matched measured energies and volumes slightly better, in tests that may have included this crystal."], "values": {"formation energy": -0.39, "cohesive energy": 3.78}}]}, "without_a_value": [{"methods": ["AM05 in VASP"], "why": "It ran, and gave no value of this that we count. Its report says: Elemental S couldn't be calculated in AM05, so there is no formation energy."}, {"methods": ["r²SCAN in ABINIT"], "why": "It gave no result. The electrons did not reach self-consistency."}, {"methods": ["PBE+U in our DFT code"], "why": "It ran, and gave no value of this that we count."}, {"methods": ["SCAN in VASP"], "why": "Our set-up doesn't run it."}, {"methods": ["AFQMC on cohesion, on r²SCAN in our DFT code"], "why": "Our set-up doesn't run it: This set-up of AFQMC has no energy for a free atom of Ni."}, {"methods": ["diffusion Monte Carlo on cohesion, on r²SCAN in our DFT code"], "why": "Our set-up doesn't run it: As it's set up here, diffusion Monte Carlo takes only an insulator without moments, and this crystal isn't one."}], "notes_on_the_results": {"notes_on_several_methods": [{"methods": ["PBE+D3", "revPBE+D3", "r²SCAN+D3", "HSE06+D3"], "note": "D3's coefficients change steeply with this crystal's size, which may have given it a false cell, energy, modulus or magnetic order."}]}}